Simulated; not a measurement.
{"formula": "NaAuThTe3", "space_group": "Cmcm", "property": "Bader charges", "method": {"name": "r²SCAN+rVV10, with Bader's analysis of the density", "program": "our DFT code", "known_error": "In our tests on over 100 crystals, our DFT code's and VASP's mean charges of an element differed by 0.01 e in the median, and by about 0.3 e at most, in perchlorates, where our DFT code's match a calculation with all the electrons."}, "notes": ["Sites are numbered by element in the order of the structure's list, and are given only where an element's atoms differ by 0.05 e or more.", "A Bader charge is not an oxidation state: in a salt it's usually smaller, and in an alloy it also counts how the atoms share the space.", "Our own script averages the atoms' charges, and gives any maximum of the density on a bond between two like atoms of a non-metal or metalloid to those atoms.", "The values leave out spin–orbit coupling.", "The remaining notes are on the crystal's structure and ground state.", "Without spin–orbit coupling, a narrow gap in r²SCAN+rVV10 of a compound of Sb, Te, Hg or Tl can be too wide as well as too narrow.", "With spin–orbit coupling a gap in r²SCAN+rVV10 is usually too narrow, so it needn't be nearer the real one than the gap without."], "values": {"mean_charges_e": {"Na": 0.87, "Au": -0.49, "Th": 2.03, "Te": -0.8}, "charges_of_unlike_sites_e": {"Te1": -0.69, "Te2": -0.86}, "mean_basin_volumes_Å3": {"Na": 10.9, "Au": 26.2, "Th": 23.0, "Te": 41.4}}, "structure": {"cell": {"a": 4.361, "b": 14.803, "c": 11.414}, "sites": [["Na", "4c", 0, 0.2296, 0.25], ["Au", "4c", 0, 0.5262, 0.25], ["Th", "4a", 0, 0, 0], ["Te", "4c", 0, 0.9068, 0.25], ["Te", "8f", 0, 0.3556, 0.5631]], "relaxed_in": "r²SCAN+rVV10", "starting_structure": "a calculated one from the Open Quantum Materials Database"}, "ground_state": {"method": "r²SCAN+rVV10", "program": "our DFT code", "energy_above_hull_meV_per_atom": 15, "magnetic_order": "none"}, "run_times": {"this_property": ["Our DFT code, r²SCAN+rVV10 single point with Bader charges (12 atoms, 120 k-points): 36 s on 4 vCPUs (Intel Xeon)."]}}